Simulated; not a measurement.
{"material": "amorphous Ge₁₅S₅₀Se₃₅", "nominal_atomic_percent": {"Ge": 15.0, "S": 50.0, "Se": 35.0}, "how_its_cells_were_made": "A learned potential (a NEP) cooled 6 melts of about 100 atoms (starting temperature 1200 K) at 0.7 K/ps, under 0.3 GPa, and another, PET-MAD, annealed them. VASP, in r²SCAN+rVV10 without spin, then relaxed each glass's atoms and volume at 0 K. The melts were cooled under a load, which was chosen to bring six trial glasses near their measured densities. So fast a quench leaves more disorder than a real glass has, and the composition may really crystallise or unmix.", "cell": "Number 1 of 6. One cell's values scatter about the glass's.", "atoms_in_the_cell": {"Ge": 15, "S": 50, "Se": 35}, "structure": {"method": "A learned potential's quench, last relaxed in r²SCAN+rVV10 by our DFT code.", "cubic_cell_side_angstrom": 14.295, "positions_angstrom": {"Ge": [[11.5, 13.05, 11.9], [12.78, 6.27, 7.29], [2.28, 4.77, 12.72], [10.54, 2.1, 11.17], [13.21, 1.87, 9.91], [0.67, 8.4, 6.87], [0.35, 6.24, 0.6], [4.68, 14.27, 8.87], [4.44, 5.9, 5.33], [11.47, 4.85, 0.91], [3.5, 1.66, 11.81], [4.99, 2.98, 7.14], [13.8, 1.48, 4.17], [7.07, 8.29, 5.32], [9.11, 4.32, 13.59]], "S": [[4.4, 0.83, 0.63], [3.37, 3.93, 8.34], [12.18, 10.96, 1.49], [6.29, 9.04, 13.05], [6.96, 4.54, 0.02], [7.13, 1.81, 2.24], [11.15, 2.05, 9.02], [14.24, 7.45, 13.08], [0.77, 13.51, 6.39], [8.94, 12.66, 0.64], [5.13, 3.18, 11.76], [11.93, 8.54, 9.56], [2.83, 0.57, 9.97], [12.15, 13.1, 9.72], [9.92, 4.3, 6.92], [10.75, 13.98, 6.46], [4.15, 4.98, 11.52], [5.04, 3.74, 5.04], [7.59, 1.58, 8.57], [1.73, 2.6, 12.77], [8.79, 9.86, 8.96], [13.58, 4.28, 0.56], [13.89, 0.87, 6.37], [7.37, 10.29, 4.35], [4.5, 8.19, 13.54], [1.16, 0.53, 3.02], [6.81, 3.48, 8.38], [8.4, 11.82, 9.3], [1.65, 3.05, 7.52], [4.74, 0.81, 6.79], [6.54, 1.12, 0.51], [0.01, 7.51, 2.39], [9.51, 12.41, 6.06], [11.24, 5.87, 2.88], [0.61, 6.49, 8.01], [13.07, 10.38, 11.71], [13.95, 14.05, 9.73], [2.38, 8.47, 5.43], [6.53, 0.58, 10.04], [2.7, 10.88, 11.08], [5.93, 8.54, 7.22], [10.44, 6.12, 13.68], [9.56, 12.83, 2.56], [13.32, 13.52, 13.14], [11.85, 0.82, 3.29], [2.5, 5.66, 0.46], [10.28, 2.97, 0.64], [12.58, 2.43, 12.0], [4.13, 14.23, 13.12], [1.91, 3.67, 3.15]], "Se": [[8.82, 3.69, 11.33], [7.68, 12.56, 7.3], [0.32, 3.66, 9.21], [6.98, 4.19, 2.14], [3.09, 9.8, 14.18], [11.29, 6.47, 9.13], [14.14, 11.41, 13.31], [0.81, 10.31, 8.25], [4.91, 6.58, 7.57], [5.78, 7.07, 3.79], [2.94, 9.61, 2.2], [14.21, 3.85, 4.19], [4.19, 11.56, 2.82], [1.72, 9.14, 10.18], [10.61, 10.91, 3.03], [13.83, 12.23, 2.27], [9.3, 7.48, 5.41], [0.48, 10.95, 3.96], [6.89, 11.85, 0.8], [5.35, 11.19, 4.77], [4.51, 11.99, 8.25], [10.86, 9.8, 8.12], [12.09, 4.17, 6.3], [0.48, 5.9, 11.59], [13.73, 11.77, 5.9], [12.1, 7.75, 2.11], [2.23, 6.41, 4.58], [9.61, 0.16, 12.15], [7.26, 9.53, 0.68], [12.87, 8.12, 5.78], [10.49, 1.3, 4.97], [10.96, 10.77, 12.28], [4.79, 11.01, 10.36], [2.73, 1.81, 3.96], [8.81, 5.16, 5.25]]}}, "density": {"method": "The volume that VASP's r²SCAN+rVV10 gave after the learned potential's quench.", "known_error": "It was about 4% under the measured density in 32 chalcogenide glasses and films.", "g_per_cm3": 3.1}, "thermal_conductivity": {"method": "Calculated by the harmonic theory of Allen and Feldman, in r²SCAN+rVV10 without spin, by our plane-wave PAW DFT code. That relaxed the cell's atoms again at its volume, to 0.003 eV/Å, and found its force constants by perturbation theory, at 300 eV and Γ. They were interpolated to 4×4×4 wavevectors, with the long-ranged forces of the Born charges. A mode's diffusivity sums its couplings to the others by the heat flux, and we gave that sum's delta function a Gaussian's standard deviation of 0.53 meV, which is four spacings of the lower half of the modes. The modes have Bose–Einstein statistics, and the structure is frozen at every temperature. Anharmonicity, the long free paths of sound waves, any electrons' heat and a film's interfaces are left out.", "known_error": "It usually reads low, and it failed its check on changes. For about 35 chalcogenide glasses and films at room temperature, it gave a median of about 0.75 of the measured value, and 0.6 to 1.15 for eight in ten. Most bulk selenides read about 0.7, as did Ge₂Sb₂Te₅, the best-measured film, while one laboratory's films and two Te-rich glasses mostly read high. It followed the changes among bulk Ge–Ga–Se glasses, but among like tellurides it did worse than assuming none. Other temperatures are unchecked, and many such glasses soften or crystallise below 600 K.", "cautions": ["Some of these results are doubtful; see the notes after them."], "at_300_k_w_per_m_k": 0.12, "along_x_y_and_z_at_300_k_w_per_m_k": [0.132, 0.119, 0.109], "by_temperature_w_per_m_k": {"100 K": 0.108, "150 K": 0.114, "200 K": 0.117, "250 K": 0.119, "300 K": 0.12, "400 K": 0.121, "500 K": 0.121, "600 K": 0.122}, "notes_on_the_results": {"cautions": ["In this cell, some interpolated modes away from Γ are imaginary, and are left out."]}}, "dielectric_response": {"method": "Perturbation theory in r²SCAN+rVV10 by our DFT code, on one shifted k-point, with the ions' part from the harmonic modes at Γ. One soft mode can dominate that part in a cell.", "known_error": "These weren't checked against measurements, and defect levels in a quenched cell's gap can inflate them. In 99 chalcogenide cells the electronic constant was a median 6% above that of a method in VASP, and the static one 9%.", "electronic_dielectric_constant": 5.15, "static_dielectric_constant": 6.15, "mean_born_charges_e": {"Ge": 2.31, "S": -0.59, "Se": -0.15}}, "run_times": ["r²SCAN+rVV10 relaxation, perturbation theory with a field and Allen–Feldman sums in our DFT code (100 atoms): 1,034 s on 16 vCPUs (AMD EPYC)."]}